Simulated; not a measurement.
{"formula": "Sr2MgAu3Ge4", "space_group": "P-4m2", "property": "orbital make-up of the electronic states", "method": {"name": "r²SCAN, with Löwdin's projections of the states", "program": "our DFT code", "known_error": "In our tests on 61 crystals, our DFT code and VASP agreed within 0.05 eV on a centre and 1 point on a share nine times in ten, but another choice of orbitals often changes a share by 10 to 60% of itself, and typically moves a centre by 0.1 eV, or by 0.3 for an early metal's d and 0.7 for a metal's p."}, "notes": ["Our DFT code projects the states on free atoms' orbitals, made orthogonal by Löwdin's method, and our own script averages over energy, so counts and shares are approximate.", "A shell's centre is the mean energy of the middle 80% of its filled states, over all its element's atoms, and its marks are the means around their 10% and 90% points. Its count includes its share of the bonds, so a formally empty shell has one too.", "Energies are from the Fermi level, and states are counted down to −12 eV, or −17 for Ge 4s and Ge 4p. A shell may have gaps between its marks, so its centre is a mean and needn't be a level. Weight in a distant band can pull a mark far out, and the centre too.", "Densities of states are of both spins, and are converged to about 5%, except beside narrow peaks and in dips. Those at the Fermi level are averaged over about 0.1 eV, so beside a steep edge they take in its tail.", "The rest of the states lies in shells that aren't named, such as most elements' outer s, or in no orbital, as between the atoms. Most metals' empty p shells aren't projected on, so their neighbours' counts and shares take in part of that weight.", "The empty d shell of Sr is projected on for the shares, and not for the counts.", "The d shell of Sr is wide enough to take in part of the neighbours' states, so its weight at the Fermi level can be too high.", "These states are calculated without spin–orbit coupling, which would split Au 5d."], "structure": {"cell": {"a": 4.414, "c": 11.154}, "sites": [["Sr", "2g", 0, 0.5, 0.254], ["Mg", "1a", 0, 0, 0], ["Au", "1b", 0.5, 0.5, 0], ["Au", "2g", 0, 0.5, 0.6306], ["Ge", "1c", 0.5, 0.5, 0.5], ["Ge", "1d", 0, 0, 0.5], ["Ge", "2g", 0, 0.5, 0.8591]], "relaxed_in": "r²SCAN", "starting_structure": "a calculated one from the Alexandria database"}, "values": {"filled_shells": {"Au 5d": {"electrons_per_atom": 9.6, "centre_eV": -5.09, "lower_mark_eV": -6.2, "upper_mark_eV": -3.5}, "Ge 4s": {"electrons_per_atom": 1.7, "centre_eV": -8.33, "lower_mark_eV": -10.6, "upper_mark_eV": -2.5}, "Ge 4p": {"electrons_per_atom": 3.4, "centre_eV": -2.82, "lower_mark_eV": -6.3, "upper_mark_eV": -0.5}}, "states_at_the_fermi_level_per_eV_per_atom": 0.33, "mean_states_per_eV_per_atom_in_ranges_from_the_fermi_level": {"−1.5 to 0 eV": 0.48, "−0.3 to 0 eV": 0.32, "0 to 0.3 eV": 0.27, "0 to 1.5 eV": 0.25}, "shares_at_the_fermi_level_percent": {"Ge 4p": 59, "Sr 4d": 14, "Au 5d": 10, "Ge 4s": 6, "the rest": 10}, "states_at_the_fermi_level_per_eV_per_atom_of_its_element": {"Sr 4d": 0.24, "Au 5d": 0.12, "Ge 4s": 0.051, "Ge 4p": 0.49}}, "ground_state": {"method": "r²SCAN", "program": "our DFT code", "energy_above_hull_meV_per_atom": 40, "magnetic_order": "none"}, "notes_on_the_results": {"notes": ["Within 1.5 eV of the Fermi level the density of states, per eV and atom and averaged over about 0.1 eV, is highest (0.60) at −1.05 eV. It stays above half of that from −2.78 to +0.08 eV, which reaches beyond those 1.5 eV. Within 1.5 eV of the Fermi level it is lowest (0.14) at the upper end of that range."]}, "run_times": {"this_property": ["Our DFT code, r²SCAN single point with density of states, 2 runs (10 atoms, 256 k-points, 1,350-point k-mesh for the density of states): 31 to 38 s each on 16 vCPUs (AMD EPYC).", "Of these, the runs added for the analysis of the shells (methods run: r²SCAN) used 10 vCPU-minutes.", "Of these, the runs added for the analysis of the Fermi level (methods run: r²SCAN) used 8.3 vCPU-minutes.", "A calculation may also rest on runs that weren't added for it."]}}